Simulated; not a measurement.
{"what": "The passage of one Cl atom through monolayer 1H-MoS₂ with O in place of one S of the upper face.", "series": ["Non-metal atoms through monolayer 1H-MoS₂ with O in place of one S of the upper face (the atom changes)", "Cl atoms through openings in monolayer 1H-MoS₂ (the opening changes)", "Cl atoms through sheets with O in place of one chalcogen of the upper face (the sheet changes)"], "method": "Plane-wave PAW DFT in VASP 6.6.1, with Gaussian smearing of 0.01 eV, and a correction of the energy for the cell's dipole. Structures, and every value that names no other method, are from r²SCAN+rVV10 on Γ alone, at its own lattice constant. Structures, paths and vibrations are on quicker settings (450 eV, coarser grids and softer datasets), and the values under energies are single points at 500 eV. At each minimum and top the next lower total moment was tried too. So was the next higher, if the free guest and the empty sheet have that much, if moments were opposed, or if the gap for turning a spin was under 1.2 eV. Where a low-lying state had two or more unpaired electrons on separate atoms, one start with those opposed was tried as well. The values of HSE06+D3(BJ), rev-vdW-DF2, RPBE+D3(0) are single points at those structures, from r²SCAN+rVV10's lowest spin state and any of another total within 0.4 eV, and not their own minima or saddles. D3 is added by the library dftd3, with no three-body term. Each value under energies includes the change that r²SCAN+rVV10 gave on a shifted 2×2 k-mesh. The periodic cell is neutral, with one guest, and the sheet free-standing, with no substrate or field. Spin is collinear, with no spin–orbit coupling. Energies are static, with no zero-point or thermal terms, except where they say so.", "search": "The learned potential PET-MAD-S 1.6 proposed the structures: it dropped the atom on up to ten spots of each face (or of one, where they're alike) and put it at 16 random places in the sheet, all within 2.4 Å of the defect's middle, and relaxed 13 ways through, of which 2 had their minima relaxed in DFT. The minima and tops given here were then relaxed in r²SCAN+rVV10, with every atom free and the cell fixed, by our own optimiser. A hop's images were roughly relaxed across it, each with a spring to its proposed place, and its saddle was then converged with no spring. A saddle's order was tested only in the guest's own vibrations. The atom was also dropped into the widest channel in r²SCAN+rVV10 itself, and straight over the potential's best landing if that lay within the sheet and no other drop had reached it. The path is the lowest over all those hops, which may be joined through copies by symmetry. Hops that looked far lower than the highest weren't climbed. No path was tried on which the atom stays behind in place of one of the sheet's, or carries one away, so a lower route may exist.", "lab_check": "This kind missed its only measured barrier: r²SCAN+rVV10 gives 4.2 eV for H through flat graphene, four times the 1.0 eV that one lab infers for it (Sun et al., arXiv:1912.09220), perhaps of another process. H's binding to graphene is within 3% of a value inferred from its lifetime on graphite, and Si's bond in graphene's vacancy within 4% of its imaged length. Six of seven observed sites or moments are right. The exception is H on h-BN, which is seen on B in a thin film, and here rests unbonded. Nothing is checked for the chalcogenides, or for a barrier at a defect.", "known_errors": "The search can miss a lower path or minimum. Two random cases that were searched again, harder and from another seed, gave the same within 1 meV, which is too few to say how often. The cell's size is still untested for atoms. The other functionals are at the main one's lattice constant, so part of their spread is strain. In graphene and h-BN, RPBE gains about 0.8 eV for each Å by which the sheet's bonds lengthen in all, which can be most of a low barrier, and rev-vdW-DF2 a third of that. ", "definitions": "A minimum counts if the guest has pulled none of the sheet's atoms from its place and lies within 3.2 Å of the defect's axis, or else only where no other was found. A landing is the lowest such one that an atom dropped from that side relaxed into, which can lie within the sheet, or any lower one on the paths at over 2.1 Å from the middle on that side, if the way from there has the same top. A barrier is the path's top over that landing, so it leaves out the energy to get away again afterwards. The binding energy is the free atom's and the empty sheet's, less that of the deepest minimum that counts, which needn't lie on the path. A height is over the sheet's middle plane, as that lies about the atom.", "empty_sheet": {"cell": "Mo27S53O1", "lattice_constant_A": 3.176, "faces_are_alike": false, "widest_straight_channel_radius_to_the_nuclei_A": 1.78, "cell_moment_muB": 0, "gap_between_the_cells_levels_at_Γ_eV": {"r²SCAN+rVV10": 1.69, "HSE06+D3(BJ)": 2.12}, "about": "It was relaxed from the lowest form that an earlier search, in our DFT code, had found from starts near the plain cut. One whose atoms have hopped to other sites could be lower.", "largest_move_as_the_opening_relaxed_A": 0.17}, "free_atom_moment_muB": {"r²SCAN+rVV10": 1.0, "HSE06+D3(BJ)": 1.0, "rev-vdW-DF2": 1.0, "RPBE+D3(0)": 1.0}, "outcome": "In r²SCAN+rVV10 the top lies 6.4 eV over the free atom, so a landed atom leaves the sheet more easily than it passes, unless leaving has as high a barrier, which wasn't calculated.", "energies": {"barrier_from_above_eV": {"r²SCAN+rVV10": 7.26, "HSE06+D3(BJ)": 6.79, "rev-vdW-DF2": 6.95, "RPBE+D3(0)": 7.46}, "barrier_from_below_eV": {"r²SCAN+rVV10": 7.25, "HSE06+D3(BJ)": 6.79, "rev-vdW-DF2": 6.94, "RPBE+D3(0)": 7.46}, "binding_energy_eV": {"r²SCAN+rVV10": 0.83, "HSE06+D3(BJ)": 0.79, "rev-vdW-DF2": 0.99, "RPBE+D3(0)": 0.86}, "top_over_the_free_atom_eV": {"r²SCAN+rVV10": 6.43, "HSE06+D3(BJ)": 6.0, "rev-vdW-DF2": 5.96, "RPBE+D3(0)": 6.6}, "deepest_minimum_over_half_a_molecule_of_Cl₂_eV": {"r²SCAN+rVV10": 0.46, "HSE06+D3(BJ)": 0.53, "rev-vdW-DF2": 0.42, "RPBE+D3(0)": 0.44}, "top_over_half_a_molecule_of_Cl₂_eV": {"r²SCAN+rVV10": 7.72, "HSE06+D3(BJ)": 7.32, "rev-vdW-DF2": 7.37, "RPBE+D3(0)": 7.9}, "deepest_minimum_over_an_adatom_on_the_perfect_sheet_eV": {"r²SCAN+rVV10": 0.0, "HSE06+D3(BJ)": 0.01, "rev-vdW-DF2": 0.0, "RPBE+D3(0)": 0.0}, "top_over_an_adatom_on_the_perfect_sheet_eV": {"r²SCAN+rVV10": 7.25, "HSE06+D3(BJ)": 6.8, "rev-vdW-DF2": 6.95, "RPBE+D3(0)": 7.46}}, "agreement": {"barrier_from_above": "The 4 functionals span 0.67 eV (9% of r²SCAN+rVV10's value), and agree on the sign.", "binding_energy": "The 4 functionals span 0.20 eV (24% of r²SCAN+rVV10's value), and agree on the sign.", "top_over_the_free_atom": "The 4 functionals span 0.64 eV (10% of r²SCAN+rVV10's value), and agree on the sign."}, "the_guest's_vibrations_per_cm": {"about": "Harmonic, and negative where imaginary. The sheet is held still, so the top's lowest, which is taken as the one along the path, can be real. Those under about 100, or 200 for H, are within the noise.", "at_the_landing_from_above": [37, 63, 170], "at_the_top": [169, 252, 445]}, "what_zero_point_energy_would_add_to_the_barrier_eV": 0.03, "rates": {"about": "Passages a second of an atom at the upper landing, by harmonic transition-state theory with no tunnelling: the prefactor times exp(−barrier/kT). The prefactor has only the guest's own vibrations and zero-point energy, with the sheet held still and soft or imaginary modes taken as at least 50 cm⁻¹, so it's rough, by a factor of ten or more. It leaves out getting away on the far side, and the atom's leaving, pairing or etching the sheet by easier ways.", "at_25_C": {"log10_of_the_prefactor_per_s": 11.1, "log10_of_the_rate_per_s": {"r²SCAN+rVV10": -111.7, "HSE06+D3(BJ)": -103.7, "rev-vdW-DF2": -106.4, "RPBE+D3(0)": -115.0}, "spread_in_decades": 11.3}, "at_400_C": {"log10_of_the_prefactor_per_s": 11.1, "log10_of_the_rate_per_s": {"r²SCAN+rVV10": -43.2, "HSE06+D3(BJ)": -39.7, "rev-vdW-DF2": -40.9, "RPBE+D3(0)": -44.7}, "spread_in_decades": 5.0}}, "landing_from_above": {"height_A": 3.87, "nearest_neighbours_A": {"S": [2.42]}, "moment_in_the_guest's_paw_sphere_muB": 0.39, "guest_bader_charge_e": -0.32, "largest_move_of_a_sheet_atom_A": 0.04, "cell_moment_muB": {"r²SCAN+rVV10": 1.0, "HSE06+D3(BJ)": 1.0, "rev-vdW-DF2": 1.0, "RPBE+D3(0)": 1.0}, "gap_between_the_cells_levels_at_Γ_eV": {"r²SCAN+rVV10": 0.78, "HSE06+D3(BJ)": 1.36}}, "landing_from_below": {"height_A": -3.94, "nearest_neighbours_A": {"S": [2.43]}, "moment_in_the_guest's_paw_sphere_muB": 0.4, "guest_bader_charge_e": -0.32, "largest_move_of_a_sheet_atom_A": 0.05, "cell_moment_muB": {"r²SCAN+rVV10": 1.0, "HSE06+D3(BJ)": 1.0, "rev-vdW-DF2": 1.0, "RPBE+D3(0)": 1.0}, "gap_between_the_cells_levels_at_Γ_eV": {"r²SCAN+rVV10": 0.82, "HSE06+D3(BJ)": 1.41}}, "top_of_the_path": {"height_A": -0.17, "nearest_neighbours_A": {"Mo": [2.25, 2.55, 2.55]}, "moment_in_the_guest's_paw_sphere_muB": 0.01, "guest_bader_charge_e": -0.51, "largest_move_of_a_sheet_atom_A": 1.46, "sheet_bonds_opened": ["Mo–O from 2.07 to 4.31 Å", "Mo–S from 2.41 to 4.59 Å"], "sheet_bonds_made": ["Mo–S from 4.07 to 2.62 Å", "Mo–S from 4.03 to 2.58 Å"], "cell_moment_muB": {"r²SCAN+rVV10": 1.0, "HSE06+D3(BJ)": 1.0, "rev-vdW-DF2": 1.0, "RPBE+D3(0)": 1.0}, "gap_between_the_cells_levels_at_Γ_eV": {"r²SCAN+rVV10": 0.3, "HSE06+D3(BJ)": 0.75}, "energy_of_deforming_the_sheet_alone_eV": 8.03}, "path": {"about": "From above to below, in r²SCAN+rVV10 on the quicker settings and the coarser mesh. Energies count from the landing from above, and the images' include the smearing's entropy. Images are only roughly relaxed, on springs, and can lie a few per cent over a saddle. Of two humps in a hop that mirror each other only one was climbed.", "steps": [{"minimum_eV": 0.0, "height_A": 3.87, "nearest_neighbours_A": {"S": [2.42]}}, {"hop": "climbed", "top_eV": 7.19, "images_height_A": [3.87, 3.87, 3.76, 3.67, 3.63, 3.57, 3.25, 2.8, 2.36, 2.14, 1.58, 1.0, 0.34, -0.17, -1.27, -1.57, -2.19, -2.34, -2.83, -3.31, -3.71, -4.01, -4.01], "images_eV": [0.0, 0.02, 0.06, 0.21, 0.14, 0.26, 0.95, 2.16, 2.93, 5.68, 6.66, 7.18, 7.19, 7.19, 7.17, 6.93, 5.76, 3.81, 2.68, 1.66, 0.32, 0.12, 0.1], "images_cell_moment_muB": [1.0, 1.0, 1.0, 1.0, 1.0, 1.0, 1.0, 1.0, 1.0, 1.0, 1.0, 1.0, 1.0, 1.0, 1.0, 1.0, 1.0, 1.0, 1.0, 1.0, 1.0, 1.0, 1.0], "its_dips_relaxed": [{"minimum_eV": 0.0, "height_A": 3.88, "nearest_neighbours_A": {"S": [2.42]}}]}, {"minimum_eV": 0.1, "height_A": -4.01, "nearest_neighbours_A": {"S": [2.42]}}, {"hop": "not climbed, as it looked far lower than the highest"}, {"minimum_eV": 0.0, "height_A": -3.94, "nearest_neighbours_A": {"S": [2.43]}}], "crosses_this_far_from_the_axis_A": 1.0, "higher_paths_tops_eV": [7.82]}, "structures": {"about": "Cartesian positions in Å, from r²SCAN+rVV10, of the guest and then of 24 of the sheet's atoms about its way.", "cell": [[14.29, 8.25, 0.0], [-14.29, 8.25, 0.0], [0.0, 0.0, 17.0]], "empty": ["Mo 3.16 -1.82 -0.02", "Mo 1.52 0.88 -0.07", "S 3.10 0.01 1.53", "S 3.17 0.01 -1.58", "Mo -1.52 0.88 -0.07", "O 0.00 0.00 1.02", "S 0.00 0.00 -1.73", "Mo -3.17 3.65 0.00", "S -1.56 2.68 1.53", "S -1.60 2.74 -1.58", "Mo 0.00 3.65 -0.02", "S 1.56 2.68 1.53", "S 1.60 2.74 -1.58", "Mo 3.17 3.65 0.00", "Mo -1.58 -4.57 0.00", "Mo -3.16 -1.82 -0.02", "S -1.55 -2.69 1.53", "S -1.58 -2.75 -1.58", "Mo 0.00 -1.76 -0.07", "S 1.55 -2.69 1.53", "S 1.58 -2.75 -1.58", "Mo -4.74 0.92 0.00", "S -3.10 0.01 1.53", "S -3.17 0.01 -1.58"], "landing_from_above": ["Cl -3.58 -0.29 3.86", "Mo 3.16 -1.82 -0.02", "Mo 1.53 0.88 -0.07", "S 3.10 0.01 1.53", "S 3.18 0.01 -1.59", "Mo -1.51 0.88 -0.07", "O 0.01 0.00 1.01", "S 0.00 0.00 -1.73", "Mo -3.17 3.65 0.01", "S -1.55 2.69 1.54", "S -1.60 2.74 -1.58", "Mo 0.00 3.65 -0.02", "S 1.56 2.68 1.53", "S 1.60 2.74 -1.58", "Mo 3.17 3.65 0.00", "Mo -1.58 -4.57 0.00", "Mo -3.16 -1.83 -0.02", "S -1.54 -2.69 1.54", "S -1.58 -2.76 -1.58", "Mo 0.00 -1.76 -0.07", "S 1.55 -2.69 1.53", "S 1.58 -2.75 -1.58", "Mo -4.75 0.92 0.00", "S -3.12 0.00 1.50", "S -3.17 0.01 -1.58"], "landing_from_below": ["Cl -3.00 -0.13 -3.96", "Mo 3.16 -1.82 -0.02", "Mo 1.53 0.88 -0.07", "S 3.10 0.01 1.53", "S 3.18 0.01 -1.59", "Mo -1.52 0.88 -0.07", "O 0.00 0.00 1.02", "S 0.00 0.00 -1.73", "Mo -3.17 3.65 0.00", "S -1.55 2.69 1.53", "S -1.59 2.75 -1.59", "Mo 0.00 3.65 -0.02", "S 1.56 2.68 1.53", "S 1.60 2.74 -1.58", "Mo 3.17 3.65 0.00", "Mo -1.57 -4.57 0.00", "Mo -3.16 -1.83 -0.02", "S -1.54 -2.69 1.53", "S -1.57 -2.76 -1.59", "Mo 0.00 -1.76 -0.07", "S 1.55 -2.69 1.53", "S 1.58 -2.75 -1.58", "Mo -4.75 0.92 0.00", "S -3.10 0.01 1.53", "S -3.17 0.01 -1.54"], "top_of_the_path": ["Cl -0.85 0.49 -0.21", "Mo 3.35 -1.93 -0.03", "Mo 1.70 0.67 -0.08", "S 3.30 -0.09 1.51", "S 3.38 -0.09 -1.59", "Mo -2.79 1.61 -0.06", "O 0.75 -0.43 1.30", "S 0.77 -0.45 -2.09", "Mo -3.16 4.08 0.00", "S -1.64 3.01 1.57", "S -1.66 3.10 -1.63", "Mo -0.03 3.79 -0.01", "S 1.47 2.59 1.49", "S 1.50 2.67 -1.54", "Mo 3.11 3.59 0.00", "Mo -1.55 -4.49 0.00", "Mo -3.30 -1.87 -0.01", "S -1.51 -2.57 1.49", "S -1.56 -2.64 -1.54", "Mo 0.27 -1.80 -0.08", "S 1.73 -2.82 1.51", "S 1.77 -2.88 -1.59", "Mo -5.11 0.70 0.00", "S -3.43 -0.09 1.57", "S -3.51 -0.11 -1.63"]}, "run_times": ["r²SCAN+rVV10 relaxations of the perfect sheet's unit in VASP, at eight lattice constants (3 atoms): 1,317 s on 8 vCPUs (AMD EPYC).", "r²SCAN+rVV10 relaxation in VASP, with any trials of other spin states, 14 runs (81 to 82 atoms): 343 to 9,091 s each on 32 vCPUs (AMD EPYC, Intel Xeon).", "a search for resting places and paths, by the learned potential PET-MAD-S 1.6 (82 atoms): 733 s on 8 vCPUs (Intel Xeon).", "r²SCAN+rVV10 relaxation of one image across its path, in VASP, 42 runs (82 atoms): 1,174 to 11,372 s each on 16 vCPUs (AMD EPYC, Intel Xeon).", "r²SCAN+rVV10 search for a saddle in VASP, with the guest's vibrations and any trials of other spin states there, 4 runs (82 atoms): 3,926 to 9,996 s each on 32 vCPUs (AMD EPYC, Intel Xeon).", "single points in VASP, with any trials of other spin states, by r²SCAN+rVV10, rev-vdW-DF2, RPBE+D3(0), 4 runs (81 to 82 atoms): 2,728 to 9,508 s each on 16 vCPUs (AMD EPYC).", "single points in VASP, with any trials of other spin states, by r²SCAN+rVV10, HSE06+D3(BJ), 4 runs (81 to 82 atoms): 3,277 to 10,947 s each on 32 vCPUs (AMD EPYC).", "single points in VASP, with any trials of other spin states, by r²SCAN+rVV10 (81 atoms): 5,418 s on 16 vCPUs (AMD EPYC).", "the guest's vibrations by finite differences, in r²SCAN+rVV10, in VASP (82 atoms): 2,578 s on 16 vCPUs (AMD EPYC).", "single points in VASP, with any trials of other spin states, by r²SCAN+rVV10, rev-vdW-DF2, RPBE+D3(0), 2 runs (1 to 2 atoms): 287 to 704 s each on 8 vCPUs (AMD EPYC, Intel Xeon).", "single points in VASP, with any trials of other spin states, by r²SCAN+rVV10, HSE06+D3(BJ), 2 runs (1 to 2 atoms): 197 to 564 s each on 8 vCPUs (AMD EPYC).", "single points in VASP, with any trials of other spin states, by r²SCAN+rVV10 (1 atoms): 139 s on 8 vCPUs (AMD EPYC).", "r²SCAN+rVV10 relaxation in VASP, with any trials of other spin states (2 atoms): 203 s on 8 vCPUs (Intel Xeon)."]}